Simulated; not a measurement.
{"formula": "BP", "space_group": "F-43m", "property": "sound speeds, the Debye temperature, and rough estimates of the thermal conductivity", "method": {"name": "Christoffel's equation for sound, starting from the crystal as relaxed in optB88-vdW", "program": "VASP 6.6.1", "run_in": "optB88-vdW", "by_quantity": ["Debye temperature, longitudinal speed of sound, transverse speed of sound: optB88-vdW, from the elastic constants"], "in_general": "The elastic constants, from strained cells in the ground state's own method, give the speeds and the Debye temperature. Cahill's model gives the conductivity of a glass, and Slack's formula a rough one for the crystal, with no scattering calculated and the anharmonicity guessed from Poisson's ratio. In our test on 51 measured crystals, with r²SCAN's elastic constants, Slack's was typically off by a factor of 2.6, either way. The ground state's own program gives the stresses. Our own scripts fit the elastic constants to them, and apply the published formulas."}, "structure": {"cell": {"a": 4.553}, "sites": [["B", "4a", 0, 0, 0], ["P", "4c", 0.25, 0.25, 0.25]], "relaxed_in": "optB88-vdW", "starting_structure": "a measured one from the Crystallography Open Database"}, "values": {"longitudinal_sound_speed_of_a_polycrystal_in_km/s": 11.33, "shear_sound_speed_of_a_polycrystal_in_km/s": 7.43, "Debye_mean_of_the_sound_speeds_in_km/s": 8.12, "highest_sound_speed_in_any_direction_in_km/s": 11.77, "lowest_sound_speed_in_any_direction_in_km/s": 6.74, "acoustic_impedance_of_a_polycrystal_in_MRayl": 33.3, "Debye_temperature_from_the_elastic_constants_in_K": 1061, "least_lattice_thermal_conductivity_at_300_K_by_Cahill's_model_in_W/(m_K)": 1.64, "lattice_thermal_conductivity_at_300_K_by_Slack's_formula_in_W/(m_K)": 380.1}, "notes_on_the_results": {"notes": ["Sound, from the elastic constants by VASP's optB88-vdW: in a polycrystal 11.33 km/s lengthwise and 7.43 in shear, from a bulk modulus of 161 GPa, a shear modulus of 162 GPa and a density of 2.94 g/cm³. Its acoustic impedance is 33.3 MRayl.", "The three waves' speeds in km/s are 10.74, 7.93 and 7.93 along a. Over all directions they range from 6.74 to 11.77.", "Debye temperature: 1061 K, from a mean speed of 8.12 km/s, which is over the single crystal's directions and weights the slowest waves most.", "Cahill's model gives 1.64 W/(m K) at 300 K for the conductivity that its lattice would have as a glass, which is roughly the least that it could have.", "Slack's formula gives 380 W/(m K) at 300 K, for 2 atoms in the primitive cell and a Grüneisen parameter of 1.03, which is only guessed from Poisson's ratio, 0.12. No scattering of phonons was calculated."]}, "run_times": {"this_calculation": ["The learned potential PET-OMat, finite-difference Hessian to precondition DFT's relaxation, 2 runs (2 atoms): 10 s each on 4 vCPUs (AMD EPYC).", "VASP, optB88-vdW relaxation in a fixed cell for the elastic constants, 2 runs (2 atoms, 9×9×9 k-mesh, 2 steps): 16 s each on 16 vCPUs (AMD EPYC).", "Together these used 9.9 vCPU-minutes."]}}